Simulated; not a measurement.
{"formula": "MgAl2SiN4", "space_group": "I-42m", "property": "doping limits", "method": {"name": "r²SCAN supercells of the charged native defects, at one k-point, corrected for their size, and set against HSE06's band edges", "program": "VASP 6.6.1, with our DFT code for the band edges and the permittivity, and pydefect 0.10.1 for the correction", "known_error": "Where two crystals' limits differed by 0.75 eV or more, the one with the lower value had reached the higher measured carrier density in 26 of 26 p-type pairs, mostly against three oxides, and 36 of 47 n-type ones, and in wide gaps the limits can be too hopeful by 0.7 eV or more."}, "notes": ["The limits are from vacancies of Mg, Al, Si and N; the vacancy of a whole SiN₄ ion; interstitial Mg, Al, Si and N; the antisites N on Mg, N on Al, N on Si, Mg on N, Al on N, Al on Mg, Si on N, Si on Mg, Si on Al, Mg on Al, Mg on Si and Al on Si. Net charges are in brackets, with any spin. With its electrons paired, each is taken at its usual charges, or, if it has none, at growing charges of both signs, up to one that is too great for it, and beyond 4 only as far as its ions' full charges lead. Unpaired electrons are tried where one of those states has a level for them. A listed state needn't be the defect's stable one anywhere in the gap, and at a high charge may include carriers that the host traps beside it. No molecular ion was calculated as an interstitial. The supercell has 80 atoms, and its images lie 9.5 Å apart. There, at one mean-value k-point, away from Γ, VASP relaxed 149 defect structures with PBEsol, and then, with r²SCAN, each defect's best at each charge that it held. A relaxation stops, often at its first step in the second functional, once it is predicted to gain under 4 meV more in the first or 8 meV in the second, and that gain is counted. One that runs out of steps may have up to 50 meV left. The size correction (after Kumagai and Oba) uses a static permittivity of 7.8 to 8.6 by axis.", "A limit is the Fermi level at which the first of these native defects costs nothing, and says nothing of whether a dopant dissolves or is shallow.", "The remaining notes are on the crystal's structure and ground state.", "The gap in r²SCAN is typically 20 to 30% too narrow, by our tests."], "values": {"host_band_gap_eV": 4.48, "p_type_limit_above_valence_band_eV": 1.95, "n_type_limit_below_conduction_band_eV": 0.0, "growth_for_these_limits": "the best for each doping"}, "structure": {"cell": {"a": 4.466, "c": 8.417}, "sites": [["Mg", "2a", 0, 0, 0], ["Al", "4d", 0, 0.5, 0.25], ["Si", "2b", 0, 0, 0.5], ["N", "8i", 0.2211, 0.2211, 0.3737]], "relaxed_in": "r²SCAN", "starting_structure": "a calculated one from the Alexandria database"}, "ground_state": {"method": "r²SCAN", "program": "our DFT code", "energy_above_hull_meV_per_atom": 43, "magnetic_order": "none"}, "notes_on_the_results": {"notes": ["Aligned by the mean electrostatic potential, HSE06's valence-band top lies 0.69 eV below r²SCAN's, and its conduction-band bottom 0.01 eV below r²SCAN's, whose gap is 3.80 eV with the supercell's settings. The chemical potentials are bounded by the crystal's competing phases, calculated in our DFT code with r²SCAN at 0 K, and by N₂ at 1000 K and 1 bar, with free energies from CODATA and the NIST-JANAF tables. Any lower form of its own formula is ignored. These energies put the crystal 43 meV per atom above its competing phases of other formulas, so it is taken as level with them, which narrows the chemical potentials' range or fixes them.", "p-type limit: 1.95 eV, counted from the valence-band top into the gap. With the Fermi level there, Al on Mg (+) costs nothing. This is with chemical potentials, counted from the elements at 0 K, of −0.85 eV for Mg, −2.23 eV for Al, −2.57 eV for Si and −1.03 eV for N, in equilibrium with N₂ gas at 1000 K and 1 bar, solid AlN from the Materials Project, solid MgSiN₂ from the Materials Project and solid Mg₃N₂ from the Materials Project.", "In that growth, with the Fermi level at the valence-band top, the formation energies, in the order in which the donors would pin it, are −1.95 eV for Al on Mg (+), −1.62 eV for Si on Al (+), −2.42 eV for Si on Mg (2+), −0.83 eV for interstitial Al (3+), −0.70 eV for the N vacancy (3+), −0.15 eV for interstitial Mg (2+), −0.05 eV for the N vacancy (2+, spin 1/2), −0.03 eV for interstitial Si (4+), 1.24 eV for Mg on N (4+, spin 1/2), 1.73 eV for Mg on N (5+), 1.68 eV for Al on N (4+), 1.40 eV for Mg on N (3+), 2.62 eV for Al on N (5+, spin 1/2), 2.79 eV for Si on N (5+), 4.32 eV for the SiN₄ vacancy (7+, spin 1/2), 5.33 eV for the SiN₄ vacancy (8+), 4.16 eV for Al on N (6+), 2.55 eV for interstitial Si (3+, spin 1/2), 3.68 eV for Si on N (4+, spin 1/2), 2.86 eV for interstitial N (3+), 1.00 eV for the N vacancy (+), 3.32 eV for Al on N (3+, spin 1/2), 2.78 eV for interstitial N (2+, spin 1/2), 2.83 eV for interstitial Al (2+, spin 1/2), 4.90 eV for Si on N (3+), 5.52 eV for N on Al (3+, spin 1/2), 5.87 eV for N on Mg (3+), 3.97 eV for Mg on N (2+, spin 1/2), 6.75 eV for N on Si (3+), 4.94 eV for N on Si (2+, spin 1/2), 5.72 eV for Al on N (2+), 5.91 eV for Si on N (2+, spin 1/2), 6.04 eV for N on Mg (2+, spin 1/2), 6.05 eV for N on Al (2+), 3.90 eV for interstitial N (+), 5.70 eV for N on Si (+), 6.73 eV for N on Mg (+), 7.22 eV for Mg on N (+), 7.23 eV for N on Al (+, spin 1/2), 7.42 eV for Si on N (+) and 8.52 eV for Al on N (+, spin 1/2). Where a defect costs more at a greater charge, by these energies it never takes that charge with the Fermi level in the gap. Al on Mg (+) has 4 N at 1.92 Å, where Mg had 4 N at 2.06 Å.", "n-type limit: 0.00 eV, counted from the conduction-band bottom into the gap, and so inside the band. Only with the Fermi level there would Mg on Al (−) cost nothing. In a gap this wide, the error in that edge leaves it open whether n-type doping is hindered. This is with chemical potentials, counted from the elements at 0 K, of −0.99 eV for Mg, −1.02 eV for Al, 0.00 eV for Si and −2.24 eV for N, in equilibrium with elemental Si, solid AlN from the Materials Project, solid MgSiN₂ from the Materials Project and solid Si₃N₄ from the Materials Project.", "In that growth, with the Fermi level at the conduction-band bottom, the formation energies, in the order in which the acceptors would pin it, are 0.00 eV for Mg on Al (−), 0.10 eV for Al on Si (−), 0.87 eV for the Mg vacancy (2−), 1.81 eV for Mg on Si (2−), 2.89 eV for the Al vacancy (3−), 7.39 eV for the Si vacancy (4−), 6.30 eV for the N vacancy (3−), 4.20 eV for the Al vacancy (2−, spin 1/2), 7.13 eV for interstitial N (3−), 4.79 eV for the N vacancy (2−, spin 1/2), 7.31 eV for the Si vacancy (3−, spin 1/2), 9.80 eV for N on Al (4−), 7.73 eV for N on Mg (3−), 14.96 eV for N on Si (5−), 3.00 eV for the Mg vacancy (−, spin 1/2), 9.00 eV for N on Al (3−, spin 1/2), 12.68 eV for N on Si (4−, spin 1/2), 13.19 eV for Al on N (4−), 6.68 eV for interstitial N (2−, spin 1/2), 7.49 eV for N on Mg (2−, spin 1/2), 11.28 eV for N on Si (3−), 3.87 eV for the N vacancy (−), 4.16 eV for Mg on Si (−, spin 1/2), 9.10 eV for N on Al (2−), 9.67 eV for Al on N (2−), 4.94 eV for Si on N (−), 5.17 eV for interstitial N (−), 10.44 eV for N on Si (2−, spin 1/2), 11.27 eV for Mg on N (2−, spin 1/2), 8.27 eV for N on Mg (−), 9.36 eV for Al on N (−, spin 1/2), 9.65 eV for N on Al (−, spin 1/2), 10.23 eV for Mg on N (−) and 11.01 eV for N on Si (−). Where a defect costs more at a greater charge, by these energies it never takes that charge with the Fermi level in the gap. Mg on Al (−) has 4 N at 2.04 Å, where Al had 4 N at 1.90 Å.", "HSE06 often falls short in a gap this wide. DD-RSH-CAM, a hybrid whose exact exchange follows the crystal's screening in r²SCAN, puts the band edges 5.5 eV apart, by our DFT code and without spin–orbit coupling. With its edges in place of HSE06's, the same defects would give a p-type limit of 2.59 eV and an n-type limit of 0.38 eV. In our tests on four oxides and nitrides, published n-type limits lay within about 0.2 eV of DD-RSH-CAM's, and three p-type ones between the two hybrids'.", "N on Al (4+), Si on N (7+) and Si on N (6+) are left out, since each doesn't hold that charge here, and takes electrons from the valence band or from distant atoms. N on Mg (5−), N on Mg (4−), N on Al (6−), N on Al (5−), N on Si (7−), N on Si (6−), Mg on N (3−), Al on N (3−), Si on N (3−) and Si on N (2−) are left out, since each doesn't hold that charge here, and gives electrons to the conduction band or to distant atoms. Whether a defect holds a charge was tested only in PBEsol or r²SCAN, so a state that is left out might be held with the Fermi level between r²SCAN's band edge and HSE06's. A hole or an electron in a wide orbital that is made of a band's own states is taken to move with that band's edge from r²SCAN to HSE06. The formation energies above include that change, which is −0.01 eV for interstitial Al (2+, spin 1/2), 1.38 eV for N on Si (3+) and −0.01 eV for Mg on N (2−, spin 1/2)."]}, "run_times": {"this_property": ["Our DFT code, r²SCAN single point (8 atoms, 5×5×5 k-mesh): 6 s on 4 vCPUs (AMD EPYC).", "Our DFT code, HSE06 single point with band energies (8 atoms, 75 k-points, bands at 4 k-points): 20 s on 16 vCPUs (AMD EPYC).", "Our DFT code, r²SCAN single point with band energies (8 atoms, 245 k-points, bands at 4 k-points): 7 s on 4 vCPUs (AMD EPYC).", "Our DFT code, r²SCAN DFPT Γ-point phonons, permittivity and Born charges with their ground state (8 atoms, 5×5×5 k-mesh, further k-points of its own for the field's response): 16 s on 4 vCPUs (Intel Xeon 6975P-C).", "pydefect, finite-size charge corrections, 224 runs: 2 to 3 s each on 4 vCPUs (AMD EPYC), summing to 8.5 min.", "Our DFT code, r²SCAN DFPT permittivity and Born charges with their ground state (8 atoms, 5×5×5 k-mesh, further k-points of its own for the field's response): 9 s on 4 vCPUs (AMD EPYC).", "Our DFT code, RPA@r²SCAN dielectric matrix at one q-point with its ground state (8 atoms, 9 k-points, 753 empty bands, 150 eV screening cutoff): 12 s on 4 vCPUs (Intel Xeon).", "Our DFT code, DD-RSH-CAM single point (8 atoms, 75 k-points): 9 s on 16 vCPUs (Intel Xeon).", "Our DFT code, DD-RSH-CAM's screened stand-in single point with band energies (8 atoms, 75 k-points, bands at 4 k-points): 24 s on 16 vCPUs (AMD EPYC).", "Its runs, timed or not, include those on the perfect crystal, and any on an element, but not those behind its hull of competing phases."]}}